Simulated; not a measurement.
{"material": "Ce(111) on MoB(112) (α-MoB structure)", "family": "metal films on borides", "design": {"metal": "Ce(111)", "substrate": "MoB(112)"}, "interface": "Ce(111) on MoB(112) (α-MoB structure)", "metal_structure": "fcc", "model": "A clean film on a clean face, at 0 K. It is strained to a common cell with at least six of its atoms to a layer, and never to a smaller one or a multiple of that, even where the two lattices match, so it usually meets the face at many different sites. The work of adhesion is the work to part them, or twice the metal's surface energy if that is less. The contact angle follows from it by the Young–Dupré equation.", "method": "r²SCAN+rVV10 with PAW at 450 eV, in the DFT code. The learned potential PET-MAD searched for the face's reconstruction and the film's placing, and DFT relaxed the lowest that it found, with the ceramic's lower half held and the film's outer layers rigid. There is no dipole correction. Each material's crystal and surface energy, and an insulator's band edges, were calculated once beforehand, and aren't among this design's timed runs.", "check_against_measurements": {"summary": "The work of adhesion was compared with published wetting, mostly read at second hand (Samsonov 1973, Passerone 2006 and 2007, and others). Nearly all is of liquid drops, whose works were divided by 0.78, the median ratio of the liquids' measured tensions to the calculated surface energies. On 18 pairs, changes were 1.21 J/m² off, against 1.36 for predicting none. All 18 were calculated to wet fully, though 13 were measured at over 90°, perhaps on oxidised faces. Each value is then twice the metal's surface energy, whatever the substrate. With one disputed pair, Cu on TiB₂, the method is no better than predicting no change. The height is unchecked. Those pairs are all on TiB₂, ZrB₂ and HfB₂, so the other borides are unchecked, as are films of Sb, Bi and compounds.", "properties": {"work of adhesion": {"bar": "missed, with an error in a change of 1.21 J/m² where at most 0.45 was allowed, and 55% of signs right where 80% were needed", "least_change_taken_as_resolved": "1.3 J/m²"}}}, "caution": "Some of these results are doubtful; see the notes after them.", "work_of_adhesion_J_per_m2": 2.87, "work_to_part_J_per_m2": 3.5, "work_to_part_before_sides_relax_J_per_m2": 4.13, "work_to_part_by_PET_MAD_J_per_m2": 3.34, "given_back_as_sides_relax_J_per_m2": {"film": 0.39, "ceramic": 0.23}, "contact_angle_degrees": 0, "metal_surface_energy_J_per_m2": 1.44, "ceramic_surface_energy_mean_of_both_faces_J_per_m2": 3.06, "first_layer_above_highest_ceramic_atom_angstrom": 2.19, "first_layer_to_nearest_ceramic_atom": {"Ce–B": {"least_angstrom": 2.61, "mean_angstrom": 2.69, "film_atoms": 12, "film_atoms_near_the_least": 12, "near_means_within_angstrom": 0.35}, "Ce–Mo": {"least_angstrom": 2.97, "mean_angstrom": 3.19, "film_atoms": 12, "film_atoms_near_the_least": 10, "near_means_within_angstrom": 0.35}}, "in_the_top_angstrom_of_a_cell_of_the_bare_face": "4 B and 4 Mo", "area_angstrom2": 115.5, "film_principal_strains": [0.0547, -0.0132], "angle_as_laid_between_film_shortest_in_plane_bond_and_face_shortest_repeat_degrees": 0.0, "k_mesh": [3, 2, 1], "crystals": ["MoB is indexed in I41/amd, with a = 3.111 Å, c = 16.931 Å, as DFT relaxed it. It started from the Crystallography Open Database's entry 9008953, which PET-MAD relaxed first."], "structure_relaxed_by_PET_MAD": {"cell_angstrom": [[4.4, 8.747, 0.0], [-8.8, 8.747, 0.0], [0.0, 0.0, 28.367]], "elements": ["B", "B", "B", "B", "B", "B", "Mo", "Mo", "Mo", "Mo", "Mo", "Mo", "Mo", "Mo", "Mo", "Mo", "Mo", "Mo", "B", "B", "B", "B", "B", "B", "B", "B", "B", "B", "B", "B", "Mo", "Mo", "Mo", "Mo", "Mo", "Mo", "Mo", "Mo", "Mo", "Mo", "Mo", "Mo", "B", "B", "B", "B", "B", "B", "B", "B", "B", "B", "B", "B", "Mo", "Mo", "Mo", "Mo", "Mo", "Mo", "Mo", "Mo", "Mo", "Mo", "Mo", "Mo", "B", "B", "B", "B", "B", "B", "B", "B", "B", "B", "B", "B", "Mo", "Mo", "Mo", "Mo", "Mo", "Mo", "Mo", "Mo", "Mo", "Mo", "Mo", "Mo", "B", "B", "B", "B", "B", "B", "Ce", "Ce", "Ce", "Ce", "Ce", "Ce", "Ce", "Ce", "Ce", "Ce", "Ce", "Ce", "Ce", "Ce", "Ce", "Ce", "Ce", "Ce", "Ce", "Ce", "Ce", "Ce", "Ce", "Ce", "Ce", "Ce", "Ce", "Ce", "Ce", "Ce", "Ce", "Ce", "Ce", "Ce", "Ce", "Ce", "Ce", "Ce", "Ce", "Ce", "Ce", "Ce", "Ce", "Ce", "Ce", "Ce", "Ce", "Ce"], "positions_angstrom": [[-5.514, 6.449, 5.5], [-5.514, 15.196, 5.5], [-1.114, 6.449, 5.5], [-4.388, 10.822, 5.5], [0.013, 2.076, 5.5], [0.013, 10.822, 5.5], [-2.19, 11.414, 5.799], [-6.59, 11.414, 5.799], [-2.19, 2.667, 5.799], [-3.31, 15.786, 5.798], [1.09, 7.04, 5.798], [-3.31, 7.04, 5.798], [-1.107, 8.787, 6.126], [-5.507, 8.787, 6.126], [3.294, 8.787, 6.126], [-4.393, 13.161, 6.125], [0.007, 4.414, 6.125], [-4.393, 4.414, 6.125], [-2.172, 13.824, 5.868], [2.228, 5.077, 5.868], [-2.172, 5.077, 5.868], [-3.328, 9.451, 5.869], [-7.728, 9.451, 5.869], [1.072, 9.451, 5.869], [-3.306, 14.566, 7.602], [1.094, 5.819, 7.602], [-3.306, 5.819, 7.602], [-2.195, 10.192, 7.602], [-6.595, 10.192, 7.602], [2.205, 10.192, 7.602], [-4.374, 10.866, 7.812], [0.027, 2.12, 7.812], [0.027, 10.866, 7.812], [-5.528, 6.493, 7.812], [-5.528, 15.239, 7.812], [-1.127, 6.493, 7.812], [-7.7, 8.232, 8.207], [1.1, 8.232, 8.207], [-3.3, 8.232, 8.207], [-2.2, 12.606, 8.207], [-6.6, 12.606, 8.207], [-2.2, 3.859, 8.207], [-4.4, 13.287, 8.384], [-0.0, 4.54, 8.384], [-4.4, 4.54, 8.384], [-1.1, 8.913, 8.384], [-5.5, 8.913, 8.384], [3.3, 8.913, 8.384], [-1.104, 14.01, 9.761], [-5.502, 14.001, 9.757], [-1.103, 5.263, 9.76], [-4.398, 9.635, 9.769], [0.002, 0.884, 9.751], [0.004, 9.631, 9.754], [-2.191, 10.327, 9.924], [-6.595, 10.325, 9.931], [2.207, 10.326, 9.921], [-3.307, 14.698, 9.925], [1.096, 5.949, 9.929], [-3.309, 5.958, 9.922], [-5.515, 7.677, 10.336], [3.289, 7.672, 10.334], [-1.11, 7.672, 10.33], [-4.386, 12.041, 10.334], [0.011, 3.302, 10.332], [0.011, 12.049, 10.327], [-2.199, 12.741, 10.547], [-6.599, 12.731, 10.556], [-2.201, 4.001, 10.538], [-7.705, 8.369, 10.547], [1.102, 8.365, 10.546], [-3.302, 8.371, 10.545], [-3.29, 13.444, 11.939], [1.109, 4.697, 11.956], [-3.294, 4.712, 11.934], [-2.2, 9.076, 11.944], [-6.61, 9.089, 11.978], [2.194, 9.074, 11.948], [-4.413, 9.779, 12.05], [-0.027, 1.057, 12.014], [-0.012, 9.79, 12.022], [-1.086, 14.169, 12.035], [-5.474, 14.162, 12.026], [-1.08, 5.41, 12.035], [-3.3, 15.86, 12.403], [1.115, 7.106, 12.406], [-3.294, 7.124, 12.4], [-2.197, 11.483, 12.408], [-6.603, 11.483, 12.428], [-2.207, 2.75, 12.397], [-4.37, 12.137, 12.618], [0.033, 3.402, 12.624], [0.031, 12.16, 12.606], [-5.546, 7.784, 12.627], [3.277, 7.783, 12.639], [-1.122, 7.771, 12.612], [-9.485, 24.268, 15.098], [-7.518, 22.424, 14.606], [-4.913, 19.812, 15.091], [-11.919, 22.296, 14.607], [-8.94, 19.813, 15.074], [-6.927, 17.97, 14.621], [-5.258, 15.268, 15.075], [-13.154, 19.846, 15.125], [-6.643, 26.759, 14.613], [-5.262, 24.152, 15.104], [-2.939, 22.283, 14.632], [-11.581, 26.668, 14.658], [-8.542, 25.476, 17.392], [-6.943, 22.488, 17.297], [-4.983, 19.546, 17.807], [-11.854, 25.685, 17.213], [-10.058, 22.679, 17.413], [-8.32, 19.786, 17.746], [-6.69, 16.956, 17.183], [-13.737, 22.735, 17.531], [-11.734, 19.76, 17.485], [-9.601, 16.61, 17.624], [-3.336, 22.51, 17.392], [-10.693, 28.321, 17.449], [-8.821, 27.395, 20.199], [-6.987, 24.48, 20.199], [-5.154, 21.564, 20.199], [-3.32, 18.648, 20.199], [-10.287, 24.48, 20.199], [-8.454, 21.564, 20.199], [-6.621, 18.648, 20.199], [-4.787, 15.733, 20.199], [-11.754, 21.564, 20.199], [-9.921, 18.648, 20.199], [-8.087, 15.733, 20.199], [-6.254, 12.817, 20.199], [-8.576, 23.508, 22.867], [-6.743, 20.592, 22.867], [-4.909, 17.676, 22.867], [-11.876, 23.508, 22.867], [-10.043, 20.592, 22.867], [-8.21, 17.676, 22.867], [-6.376, 14.761, 22.867], [-13.343, 20.592, 22.867], [-7.11, 26.423, 22.867], [-5.276, 23.508, 22.867], [-3.443, 20.592, 22.867], [-10.41, 26.423, 22.867]]}, "structure_relaxed_by_DFT": {"cell_angstrom": [[4.4, 8.747, 0.0], [-8.8, 8.747, 0.0], [0.0, 0.0, 28.367]], "elements": ["B", "B", "B", "B", "B", "B", "Mo", "Mo", "Mo", "Mo", "Mo", "Mo", "Mo", "Mo", "Mo", "Mo", "Mo", "Mo", "B", "B", "B", "B", "B", "B", "B", "B", "B", "B", "B", "B", "Mo", "Mo", "Mo", "Mo", "Mo", "Mo", "Mo", "Mo", "Mo", "Mo", "Mo", "Mo", "B", "B", "B", "B", "B", "B", "B", "B", "B", "B", "B", "B", "Mo", "Mo", "Mo", "Mo", "Mo", "Mo", "Mo", "Mo", "Mo", "Mo", "Mo", "Mo", "B", "B", "B", "B", "B", "B", "B", "B", "B", "B", "B", "B", "Mo", "Mo", "Mo", "Mo", "Mo", "Mo", "Mo", "Mo", "Mo", "Mo", "Mo", "Mo", "B", "B", "B", "B", "B", "B", "Ce", "Ce", "Ce", "Ce", "Ce", "Ce", "Ce", "Ce", "Ce", "Ce", "Ce", "Ce", "Ce", "Ce", "Ce", "Ce", "Ce", "Ce", "Ce", "Ce", "Ce", "Ce", "Ce", "Ce", "Ce", "Ce", "Ce", "Ce", "Ce", "Ce", "Ce", "Ce", "Ce", "Ce", "Ce", "Ce", "Ce", "Ce", "Ce", "Ce", "Ce", "Ce", "Ce", "Ce", "Ce", "Ce", "Ce", "Ce"], "positions_angstrom": [[-5.514, 6.449, 5.5], [-5.514, 15.196, 5.5], [-1.114, 6.449, 5.5], [-4.388, 10.822, 5.5], [0.013, 2.076, 5.5], [0.013, 10.822, 5.5], [-2.19, 11.414, 5.799], [-6.59, 11.414, 5.799], [-2.19, 2.667, 5.799], [-3.31, 15.786, 5.798], [1.09, 7.04, 5.798], [-3.31, 7.04, 5.798], [-1.107, 8.787, 6.126], [-5.507, 8.787, 6.126], [3.294, 8.787, 6.126], [-4.393, 13.161, 6.125], [0.007, 4.414, 6.125], [-4.393, 4.414, 6.125], [-2.172, 13.824, 5.868], [2.228, 5.077, 5.868], [-2.172, 5.077, 5.868], [-3.328, 9.451, 5.869], [-7.728, 9.451, 5.869], [1.072, 9.451, 5.869], [-3.306, 14.566, 7.602], [1.094, 5.819, 7.602], [-3.306, 5.819, 7.602], [-2.195, 10.192, 7.602], [-6.595, 10.192, 7.602], [2.205, 10.192, 7.602], [-4.374, 10.866, 7.812], [0.027, 2.12, 7.812], [0.027, 10.866, 7.812], [-5.528, 6.493, 7.812], [-5.528, 15.239, 7.812], [-1.127, 6.493, 7.812], [-7.7, 8.232, 8.207], [1.1, 8.232, 8.207], [-3.3, 8.232, 8.207], [-2.2, 12.606, 8.207], [-6.6, 12.606, 8.207], [-2.2, 3.859, 8.207], [-4.4, 13.287, 8.384], [0.0, 4.54, 8.384], [-4.4, 4.54, 8.384], [-1.1, 8.913, 8.384], [-5.5, 8.913, 8.384], [3.3, 8.913, 8.384], [-1.093, 14.009, 9.747], [-5.496, 14.002, 9.732], [-1.096, 5.263, 9.751], [-4.408, 9.635, 9.753], [-0.006, 0.889, 9.739], [-0.008, 9.635, 9.746], [-2.208, 10.323, 9.901], [-6.608, 10.323, 9.911], [2.193, 10.326, 9.903], [-3.292, 14.696, 9.906], [1.107, 5.947, 9.9], [-3.297, 5.948, 9.906], [-5.506, 7.673, 10.34], [3.293, 7.674, 10.324], [-1.104, 7.671, 10.334], [-4.396, 12.046, 10.342], [0.006, 3.301, 10.336], [0.007, 12.045, 10.332], [-2.201, 12.736, 10.527], [-6.6, 12.734, 10.537], [-2.197, 3.994, 10.535], [-7.699, 8.367, 10.53], [1.102, 8.365, 10.528], [-3.302, 8.368, 10.533], [-3.288, 13.437, 11.917], [1.115, 4.696, 11.931], [-3.276, 4.695, 11.941], [-2.221, 9.07, 11.918], [-6.618, 9.079, 11.96], [2.183, 9.06, 11.914], [-4.432, 9.785, 12.024], [-0.031, 1.045, 12.0], [-0.029, 9.782, 12.011], [-1.07, 14.148, 12.026], [-5.47, 14.174, 11.992], [-1.066, 5.421, 12.018], [-3.304, 15.867, 12.368], [1.104, 7.102, 12.38], [-3.305, 7.114, 12.39], [-2.206, 11.489, 12.391], [-6.603, 11.478, 12.394], [-2.19, 2.737, 12.391], [-4.397, 12.171, 12.662], [0.022, 3.43, 12.647], [0.027, 12.156, 12.609], [-5.534, 7.801, 12.646], [3.292, 7.796, 12.629], [-1.123, 7.799, 12.626], [-9.42, 24.271, 15.04], [-7.433, 22.362, 14.658], [-4.81, 19.841, 15.085], [-11.929, 22.54, 14.556], [-9.349, 20.233, 15.076], [-6.787, 18.033, 14.572], [-5.351, 15.478, 15.064], [-13.129, 19.988, 15.223], [-6.765, 26.747, 14.595], [-4.993, 24.497, 15.054], [-2.671, 22.17, 14.592], [-11.503, 26.771, 14.666], [-8.779, 25.58, 17.425], [-7.032, 22.519, 17.492], [-5.0, 19.786, 17.786], [-11.868, 25.588, 17.353], [-10.201, 22.514, 17.613], [-8.318, 19.67, 17.533], [-6.501, 16.852, 17.568], [-13.698, 22.828, 17.669], [-11.692, 19.848, 17.616], [-9.759, 16.839, 17.59], [-3.781, 22.921, 17.399], [-10.73, 28.756, 17.678], [-8.932, 27.459, 20.234], [-7.099, 24.544, 20.234], [-5.266, 21.628, 20.234], [-3.432, 18.713, 20.234], [-10.399, 24.544, 20.234], [-8.566, 21.628, 20.234], [-6.732, 18.713, 20.234], [-4.899, 15.797, 20.234], [-11.866, 21.628, 20.234], [-10.033, 18.713, 20.234], [-8.199, 15.797, 20.234], [-6.366, 12.881, 20.234], [-8.688, 23.572, 22.901], [-6.855, 20.656, 22.901], [-5.021, 17.741, 22.901], [-11.988, 23.572, 22.901], [-10.155, 20.656, 22.901], [-8.321, 17.741, 22.901], [-6.488, 14.825, 22.901], [-13.455, 20.656, 22.901], [-7.221, 26.487, 22.901], [-5.388, 23.572, 22.901], [-3.554, 20.656, 22.901], [-10.522, 26.487, 22.901]]}, "work_of_adhesion_is_capped": "The calculated work to part is larger than the metal's own work of cohesion, so the work of adhesion is the latter. The work to part is the interface's, and a margin of under about 0.1 J/m² doesn't settle which would break first.", "notes_on_the_results": {"warnings": ["The first layer's atoms have moved sideways against one another by 1.2 Å in rms, so that layer has turned or rearranged under the rest of the film, and the results are for that structure. In PET-MAD this placing takes 3.34 J/m² to part, against a median of 3.30 for all 16.", "Relaxed from where they part, the two sides would give 3.74 J/m². The work to part is less, since a side lies lower when it's relaxed as it was first made."]}, "run_times": ["search of a film's placings with PET-MAD (144 atoms): 260 s on 16 vCPUs (AMD EPYC).", "r²SCAN+rVV10 relaxation of a slab, 12 runs (48 to 144 atoms): 2,207 to 7,486 s each on 16 vCPUs (AMD EPYC, Intel Xeon).", "r²SCAN+rVV10 relaxation of a slab, 2 runs (96 atoms): 82 to 234 s each on 16 vCPUs (AMD EPYC, Intel Xeon)."]}